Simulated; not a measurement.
{"formula": "Sc2IrGa2", "space_group": "P4/mbm", "property": "electric field gradients and quadrupole couplings", "method": {"name": "r²SCAN", "program": "dft", "known_error": "These runs use's own PAW data, which differ from the ground state's."}, "notes": ["The gradients are for atoms at rest. Vzz is the tensor's principal value of largest size. A coupling is the size of eQVzz/h, for the isotope's tabulated quadrupole moment Q (Stone, IAEA, INDC(NDS)-0833, 2021).", "Spin–orbit coupling is left out, which can move the gradients at and beside Ir. In our tests it moved some heavy elements' by next to nothing, and Bi's in Bi₂Se₃ by over half."], "caution": "Some of these results are doubtful; see the notes after them.", "values": {"sites": {"Sc": {"Vzz_1e21_V_per_m2": -1.86, "asymmetry": 0.04, "isotope": "45Sc", "quadrupole_coupling_size_MHz": 9.9, "highest_NQR_line_MHz": 2.12}, "Ir": {"Vzz_1e21_V_per_m2": 38.7, "asymmetry": 0.0, "Vzz_axis": "along c", "isotope": "191Ir", "quadrupole_coupling_size_MHz": 764, "highest_NQR_line_MHz": 382}, "Ga": {"Vzz_1e21_V_per_m2": -2.9, "asymmetry": 0.72, "isotope": "69Ga", "quadrupole_coupling_size_MHz": 12.0, "highest_NQR_line_MHz": 6.48}}}, "structure": {"cell": {"a": 6.677, "c": 3.888}, "sites": [["Sc", "4g", 0.1748, 0.6748, 0], ["Ir", "2b", 0, 0, 0.5], ["Ga", "4h", 0.3688, 0.8688, 0.5]], "relaxed_in": "r²SCAN", "starting_structure": "a calculated one from the Alexandria database"}, "ground_state": {"method": "r²SCAN", "program": "dft", "energy_above_hull_meV_per_atom": 80, "magnetic_order": "none"}, "notes_on_the_results": {"notes": ["By Löwdin's projections in the DFT code, Ir's d orbitals hold 8.07 electrons, and dxy + dx²−y² − (dxz + dyz)/2 − dz² is −0.17, with z along the axis of Vzz. These counts move charge from anions to cations, so they compare only between sites with like neighbours, and to about 0.03 electron. A positive imbalance makes Vzz more positive, but uneven p orbitals, which aren't counted, often outweigh it.", "The gradient at Ir is less sure than the known error says.", "At Sc and Ga, a coarser mesh of k-points may change the gradient by up to a quarter, or by 0.04 × 10²¹ V/m² where it is small."]}, "run_times": {"this_property": ["r²SCAN single point with electric field gradients (10 atoms, 2,160 k-points): 57 s on 4 vCPUs (Intel Xeon).", "r²SCAN single point with electric field gradients on a coarser k-mesh as a check (10 atoms, 1,078 k-points): 66 s on 4 vCPUs (Intel Xeon).", "r²SCAN single point (10 atoms, 504 k-points): 22 s on 4 vCPUs (Intel Xeon).", "Together these used 9.7 vCPU-minutes."]}}